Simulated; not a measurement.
{"material": "amorphous SiO₂/largely crystalline HfO₂ with an oxide layer of 75% Tl and 25% Sc", "family": "dipole layers between amorphous silica and largely crystalline hafnia", "design": {"dopant": "Sc", "codopant": "Tl", "share": 75}, "added_cations_1e14_per_cm2": {"Sc": 1.81, "Tl": 5.44}, "method": "Learned potentials made this structure. NEP89 quenched the two films, and PET-MAD relaxed them, and then, with every mass set to 25 u, melted the middle of the stack at 5000 K, held it at 3200 K for 4.5 ps, cooled it to 1400 K in 9 ps and then to 100 K, and relaxed it. r²SCAN at 500 eV (PAW, Γ point, dipole correction) then relaxed it for up to 12 steps, towards 0.12 eV/Å. Atoms tagged 0 stayed where the potentials put them, and those tagged 2 moved as one body. The undoped stacks' and crystalline oxides' values were calculated beforehand in the DFT code, with the same PAW files. A threshold shift is the vacuum step of a blank, which is the same stack with a layer of HfO₂, less this stack's.", "check_against_measurements": "This method missed its check: for six elements, differences between mean shifts were 0.32 V off, where 0.25 was allowed and predicting no change gives 0.44. That supports a large change's direction, and not its size. The other quantities are unchecked. Measured with Sc alone, in other stacks: −0.05 V for a whole film of its oxide, with fixed charge taken out (Adachi et al., ECS Transactions 11(4), 157, 2007). No measured shift was compared for Tl.", "limits": "There is no silicon channel, gate metal or fixed charge, and the layer was put at the interface by hand. The potentials have no explicit long-range electrostatics. PET-MAD's energies favour large dipoles more than r²SCAN's do, so it probably exaggerates differences between layers. The slab's free faces can set its gap. The melt's height is fixed by an assumed volume for each oxide, which the added thickness mostly repeats.", "note": "This is one small glass. Its step scatters from glass to glass by 0.6 to 1.2 V, depending on the layer, so only the mean of many is a prediction. A state's shares are as the DFT code divides it among the atoms, and another division would give other shares.", "zero_of_the_shifts": "The blank only adds HfO₂ to HfO₂, which should shift nothing, yet its vacuum step lies 0.26 ± 0.05 V from that of the stack with no layer, for an unknown cause. So the zero of these shifts is unsure by about that much, and those from the blank were mostly more negative than the measured ones.", "threshold_shift_of_all_cells_V": {"mean": -1.043, "standard_error": 0.072, "cells": 125, "mean_from_the_stack_with_no_layer": -0.776}, "r2SCAN": {"vacuum_step_hafnia_less_silica_eV": 0.231, "slab_gap_eV": 3.244, "highest_filled_state_shares": {"Si": 0.0, "O": 0.95, "Hf": 0.05, "Tl": 0.0, "Sc": 0.0}, "lowest_empty_state_shares": {"Si": 0.01, "O": 0.28, "Hf": 0.01, "Tl": 0.68, "Sc": 0.01}, "threshold_shift_V": -1.759, "largest_force_left_eV_per_angstrom": 0.046, "dopants": {"Sc": {"effective_coordination_number": 4.81, "oxygen_bond_angstrom": 2.064, "share_of_its_oxygens_on_Si": 0.5, "share_of_its_oxygens_on_Hf": 0.75}, "Tl": {"effective_coordination_number": 2.37, "oxygen_bond_angstrom": 2.532, "share_of_its_oxygens_on_Si": 0.58, "share_of_its_oxygens_on_Hf": 0.75}}, "Si_O_Si_bridges": 44, "oxygens_on_one_Si": 8, "O_O_bonds": 0}, "structure_from_the_learned_potentials": {"cell_angstrom": [10.5, 10.5, 29.0], "elements": "Si O O O O O O O O O Si O Si O O Si Si Si O O O O Si O O O O O Si O O Si O O O Si Si O O O O O O O O Si O Si O O Si Si Si O Si Si Si Si O O Si O O Si O O O Si O O Si O O O Hf Hf Hf O O Hf Hf O O O O Hf O O O Hf O O Hf O O O Hf O O Hf Hf Hf O Hf O O O O Hf O Hf O O O Hf Hf O O O O Hf O Hf O Hf O O O O Hf O O O O O O O Hf O O O O Hf Hf Tl O O O Tl O O O Tl Tl Tl Sc Tl Sc", "tags": "10111111100010110000100100100100111111000100100010111111100011001100011121121111111122221112121212122121122122222111212221212212122211211121122211111111111111", "positions_angstrom": [[5.369, 7.718, 12.204], [1.604, 3.578, 8.68], [8.973, 1.795, 9.577], [0.492, 2.908, 10.933], [6.781, 6.916, 11.972], [8.24, 9.882, 10.046], [6.972, 0.722, 12.136], [4.972, 5.17, 10.614], [5.122, 8.822, 10.97], [5.848, 6.997, 9.043], [1.526, 3.075, 7.147], [8.261, 9.441, 5.416], [10.229, 1.523, 10.596], [1.726, 1.472, 7.082], [9.626, 6.676, 11.913], [0.572, 6.848, 11.165], [8.939, 3.014, 6.062], [4.393, 4.19, 7.089], [9.164, 0.213, 7.539], [5.529, 4.785, 6.031], [4.542, 4.152, 13.196], [5.599, 0.946, 6.245], [9.341, 0.075, 5.921], [4.899, 9.223, 16.058], [7.541, 5.536, 7.6], [2.897, 3.779, 6.484], [2.288, 5.405, 14.578], [0.413, 10.182, 5.66], [8.28, 0.438, 8.86], [0.72, 5.543, 10.194], [4.138, 5.215, 8.322], [7.196, 8.347, 6.048], [1.702, 6.836, 12.32], [8.375, 8.861, 12.234], [0.605, 0.403, 9.862], [10.064, 7.61, 15.688], [1.353, 9.517, 9.541], [5.44, 8.402, 13.68], [1.435, 9.415, 7.9], [3.192, 10.084, 6.011], [8.231, 4.339, 5.359], [9.566, 0.812, 11.911], [5.116, 2.912, 7.785], [6.744, 0.899, 8.574], [8.284, 7.044, 9.864], [7.1, 5.345, 6.041], [7.702, 2.66, 7.086], [7.386, 6.855, 8.544], [2.82, 9.81, 10.179], [7.171, 6.848, 5.36], [1.418, 4.08, 10.233], [4.547, 6.216, 9.436], [4.03, 4.993, 11.942], [8.668, 6.02, 19.972], [4.139, 9.07, 9.63], [8.252, 7.405, 11.473], [8.208, 10.362, 11.649], [1.708, 10.411, 6.643], [7.702, 8.119, 7.578], [9.097, 1.572, 5.27], [4.612, 7.973, 15.088], [3.065, 7.913, 14.545], [4.488, 10.1, 8.24], [6.295, 1.896, 7.383], [0.665, 8.215, 10.249], [8.516, 7.399, 15.271], [5.653, 8.899, 6.066], [4.717, 10.113, 6.631], [10.487, 3.394, 6.573], [2.7, 4.307, 11.225], [1.938, 6.891, 13.946], [3.551, 7.516, 9.419], [4.551, 6.048, 23.729], [1.014, 6.066, 20.149], [4.918, 6.153, 18.187], [5.99, 9.552, 22.203], [10.224, 2.548, 18.343], [3.347, 4.848, 17.148], [10.285, 9.111, 16.308], [7.624, 0.836, 19.545], [2.406, 7.834, 19.62], [0.395, 2.919, 16.303], [6.222, 2.523, 19.951], [6.166, 6.058, 19.993], [2.109, 6.05, 23.678], [0.739, 2.551, 22.198], [9.802, 9.55, 23.729], [4.875, 0.801, 21.912], [3.706, 7.831, 18.018], [5.057, 2.399, 17.959], [8.73, 9.598, 19.81], [10.124, 7.801, 21.915], [4.945, 9.503, 18.242], [4.876, 7.8, 21.916], [4.858, 2.842, 15.988], [10.125, 4.301, 21.913], [10.201, 9.526, 18.382], [2.109, 2.551, 23.671], [6.208, 9.551, 19.99], [8.655, 4.299, 23.306], [5.992, 2.55, 22.208], [7.506, 4.284, 19.557], [9.802, 6.05, 23.729], [7.552, 7.806, 19.609], [3.542, 9.589, 19.793], [4.875, 4.299, 21.915], [2.151, 0.798, 21.716], [0.945, 4.408, 18.295], [0.74, 6.051, 22.203], [2.109, 9.554, 23.676], [3.403, 4.298, 23.304], [7.36, 2.553, 23.685], [7.403, 4.296, 21.722], [3.527, 2.708, 19.338], [2.386, 4.33, 19.667], [10.128, 6.117, 18.597], [7.403, 0.806, 21.722], [1.026, 2.516, 20.032], [7.402, 7.8, 21.721], [4.55, 9.55, 23.727], [3.403, 0.799, 23.301], [8.75, 2.569, 19.8], [5.989, 6.049, 22.205], [6.235, 7.768, 18.054], [3.404, 7.799, 23.305], [7.36, 9.554, 23.676], [3.543, 5.966, 19.694], [2.153, 4.302, 21.717], [1.018, 9.614, 20.068], [8.654, 7.8, 23.305], [9.803, 2.549, 23.726], [10.124, 0.8, 21.911], [6.033, 4.34, 18.03], [0.54, 7.529, 14.398], [4.55, 2.548, 23.73], [6.288, 0.764, 17.963], [1.038, 0.75, 18.082], [2.42, 0.806, 19.542], [7.36, 6.051, 23.678], [8.927, 4.351, 18.028], [8.966, 7.762, 18.15], [2.152, 7.8, 21.721], [0.74, 9.55, 22.201], [8.656, 0.8, 23.306], [7.584, 9.539, 15.387], [9.048, 0.859, 17.94], [4.172, 6.611, 12.361], [3.743, 0.702, 17.857], [7.829, 5.18, 15.63], [0.954, 7.803, 18.312], [5.064, 6.495, 15.69], [0.003, 6.181, 16.465], [9.18, 1.947, 15.023], [2.075, 0.366, 15.848], [5.072, 0.976, 14.014], [4.281, 4.605, 15.247], [6.996, 3.02, 11.23], [1.392, 4.661, 16.339]]}, "structure_after_r2SCAN": {"cell_angstrom": [10.5, 10.5, 29.0], "elements": "Si O O O O O O O O O Si O Si O O Si Si Si O O O O Si O O O O O Si O O Si O O O Si Si O O O O O O O O Si O Si O O Si Si Si O Si Si Si Si O O Si O O Si O O O Si O O Si O O O Hf Hf Hf O O Hf Hf O O O O Hf O O O Hf O O Hf O O O Hf O O Hf Hf Hf O Hf O O O O Hf O Hf O O O Hf Hf O O O O Hf O Hf O Hf O O O O Hf O O O O O O O Hf O O O O Hf Hf Tl O O O Tl O O O Tl Tl Tl Sc Tl Sc", "tags": "10111111100010110000100100100100111111000100100010111111100011001100011121121111111122221112121212122121122122222111212221212212122211211121122211111111111111", "positions_angstrom": [[5.235, 7.91, 12.152], [1.604, 3.578, 8.68], [8.932, 1.814, 9.563], [0.434, 2.965, 10.905], [6.65, 7.083, 11.99], [8.256, 9.874, 10.022], [6.967, 0.606, 12.148], [4.88, 5.236, 10.646], [5.094, 8.953, 10.869], [5.848, 6.997, 9.043], [1.526, 3.075, 7.147], [8.261, 9.441, 5.416], [10.192, 1.567, 10.577], [1.726, 1.472, 7.082], [9.486, 6.568, 11.872], [0.36, 6.882, 11.015], [8.939, 3.014, 6.062], [4.393, 4.19, 7.089], [9.164, 0.213, 7.539], [5.529, 4.785, 6.031], [4.198, 4.467, 13.259], [5.599, 0.946, 6.245], [9.341, 0.075, 5.921], [4.299, 9.748, 15.771], [7.541, 5.536, 7.6], [2.897, 3.779, 6.484], [1.793, 5.841, 14.452], [0.413, 10.182, 5.66], [8.28, 0.438, 8.86], [0.551, 5.582, 10.047], [4.138, 5.215, 8.322], [7.196, 8.347, 6.048], [1.497, 7.026, 12.135], [8.485, 8.851, 12.177], [0.584, 0.473, 9.814], [9.521, 8.12, 15.277], [1.26, 9.543, 9.522], [5.182, 8.629, 13.601], [1.435, 9.415, 7.9], [3.192, 10.084, 6.011], [8.231, 4.339, 5.359], [9.567, 0.829, 11.886], [5.116, 2.912, 7.785], [6.744, 0.899, 8.574], [8.238, 7.05, 9.877], [7.1, 5.345, 6.041], [7.702, 2.66, 7.086], [7.386, 6.855, 8.544], [2.727, 9.775, 10.173], [7.171, 6.848, 5.36], [1.311, 4.154, 10.184], [4.526, 6.247, 9.418], [3.845, 5.219, 11.912], [7.891, 6.572, 19.596], [4.069, 9.105, 9.589], [8.158, 7.417, 11.489], [8.244, 10.343, 11.631], [1.708, 10.411, 6.643], [7.702, 8.119, 7.578], [9.097, 1.572, 5.27], [4.129, 8.415, 14.89], [2.659, 8.352, 14.195], [4.488, 10.1, 8.24], [6.295, 1.896, 7.383], [0.447, 8.261, 10.115], [7.985, 7.944, 14.797], [5.653, 8.899, 6.066], [4.717, 10.113, 6.631], [10.487, 3.394, 6.573], [2.553, 4.495, 11.17], [1.524, 7.293, 13.743], [3.534, 7.545, 9.336], [3.736, 6.6, 23.37], [0.212, 6.592, 19.774], [4.169, 6.709, 17.936], [5.174, 10.103, 21.843], [9.426, 3.078, 18.007], [2.579, 5.218, 17.009], [9.692, 9.624, 15.916], [6.841, 1.363, 19.202], [1.622, 8.368, 19.277], [-0.452, 3.418, 15.93], [5.429, 3.08, 19.605], [5.391, 6.593, 19.657], [1.294, 6.602, 23.319], [-0.076, 3.102, 21.838], [8.986, 10.102, 23.37], [4.06, 1.353, 21.552], [2.933, 8.364, 17.681], [4.243, 2.919, 17.786], [7.961, 10.142, 19.448], [9.308, 8.352, 21.555], [4.164, 10.053, 17.942], [4.061, 8.351, 21.557], [4.108, 3.217, 15.783], [9.31, 4.853, 21.554], [9.434, 10.062, 18.022], [1.294, 3.102, 23.311], [5.43, 10.115, 19.656], [7.84, 4.85, 22.947], [5.177, 3.102, 21.848], [6.725, 4.844, 19.193], [8.986, 6.601, 23.37], [6.803, 8.369, 19.266], [2.74, 10.119, 19.471], [4.06, 4.85, 21.556], [1.335, 1.349, 21.356], [0.132, 4.916, 17.942], [-0.075, 6.603, 21.844], [1.294, 10.105, 23.317], [2.588, 4.849, 22.944], [6.545, 3.104, 23.326], [6.588, 4.847, 21.363], [2.718, 3.209, 19.142], [1.603, 4.883, 19.3], [9.35, 6.659, 18.22], [6.587, 1.357, 21.363], [0.204, 3.053, 19.667], [6.587, 8.351, 21.362], [3.735, 10.101, 23.367], [2.588, 1.35, 22.942], [7.945, 3.12, 19.429], [5.174, 6.6, 21.846], [5.464, 8.327, 17.772], [2.589, 8.35, 22.945], [6.544, 10.105, 23.317], [2.75, 6.527, 19.406], [1.338, 4.853, 21.358], [0.209, 10.164, 19.698], [7.839, 8.351, 22.946], [8.988, 3.1, 23.367], [9.308, 1.351, 21.552], [5.237, 4.884, 17.677], [0.128, 8.008, 14.082], [3.735, 3.099, 23.37], [5.494, 1.302, 17.656], [0.242, 1.295, 17.712], [1.607, 1.335, 19.21], [6.545, 6.603, 23.319], [8.124, 4.909, 17.646], [8.19, 8.316, 17.755], [1.337, 8.351, 21.361], [-0.075, 10.102, 21.842], [7.84, 1.351, 22.946], [7.043, 10.098, 15.078], [8.243, 1.39, 17.568], [4.001, 6.847, 12.204], [2.948, 1.246, 17.564], [7.173, 5.816, 15.222], [0.176, 8.338, 17.961], [4.436, 6.96, 15.614], [-0.659, 6.689, 16.093], [8.077, 2.645, 14.898], [1.138, 0.883, 15.447], [4.322, 1.521, 14.111], [3.681, 5.039, 15.201], [6.693, 2.796, 11.308], [0.647, 5.088, 16.027]]}, "run_times": ["melt and quench of 2 cells with the learned potential PET-MAD, 64 runs (158 atoms): 2,250 to 5,019 s each on 4 vCPUs (AMD EPYC, Intel Xeon).", "r²SCAN relaxation, 125 runs (158 atoms): 89 to 966 s each on 16 vCPUs (AMD EPYC, Intel Xeon).", "HSE06 single point, 4 runs (158 atoms): 521 to 695 s each on 16 vCPUs (AMD EPYC, Intel Xeon)."]}